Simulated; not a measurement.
{"formula": "UAl3", "space_group": "Pm-3m", "property": "relaxed structure and ground state", "method": {"name": "optB88-vdW", "program": "VASP 6.6.1", "in_general": "The crystal is relaxed with density functional theory in VASP, a plane-wave PAW code, using optB88-vdW, a nonlocal van der Waals functional, with spin. DFT starts from a learned potential's guess (PET-MAD or PET-OMat) where that lies near the starting structure, and from the starting structure too where the guess goes far. A few collinear magnetic orders are tried wherever a moment survives, and the relaxation keeps the starting symmetry unless such an order lowers it. All this is at 0 K, for perfectly ordered crystals, without zero-point energy, spin–orbit coupling or a Hubbard U. VASP gives the energies, forces and stresses, and our own optimiser moves the atoms and the cell, with the stress corrected for the finite cutoff.", "caveats": ["The moments on uranium are the spins alone, without the orbital moment, which opposes the spin and is usually as large or larger. The real moments on uranium, and their order, may be quite different, and in many such metals they vanish.", "Spin–orbit coupling, which is left out, splits the 5f bands of uranium, and DFT can miss strong correlation in them, so the real states at the Fermi level may be quite different.", "A partly filled f shell can have several states, which VASP didn't search, so this one may not be the lowest. We haven't tested this functional against measurements on such crystals."]}, "notes": ["The moments on uranium are the spins alone, without the orbital moment, which opposes the spin and is usually as large or larger. The real moments on uranium, and their order, may be quite different, and in many such metals they vanish.", "Uranium has no stable isotope, so this crystal is radioactive.", "A partly filled f shell can have several states, which VASP didn't search, so this one may not be the lowest. We haven't tested this functional against measurements on such crystals."], "caution": "Some of these results are doubtful; see the notes after them.", "values": {"volume_Å3_per_atom": 19.71, "density_g_per_cm3": 6.72, "formation_energy_eV_per_atom": -0.19, "band_gap_eV": 0.0, "magnetic_order": "antiferromagnetic", "net_spin_moment_μB_per_formula_unit": 0.0, "largest_atomic_spin_moment_μB": 2.12}, "structure": {"cell": {"a": 4.288}, "sites": [["U", "1a", 0, 0, 0], ["Al", "3c", 0, 0.5, 0.5]], "relaxed_in": "optB88-vdW", "starting_structure": "a calculated one from the Materials Project", "before_relaxation": {"space_group": "Pm-3m", "cell": {"a": 4.28}, "sites": [["U", "1a", 0, 0, 0], ["Al", "3c", 0, 0.5, 0.5]]}}, "notes_on_the_results": {"notes": ["Relaxed UAl₃: space group Pm-3m, 4 atoms in the primitive cell, 19.71 Å³ per atom, 6.72 g/cm³", "Neighbours: U has 12 Al at 3.03 Å [cuboctahedron]. Al has 4 U at 3.03 Å and 8 Al at 3.03 Å [cuboctahedron].", "Formation energy: −0.190 eV per atom, from α-U (space group Cmcm) and fcc Al (space group Fm-3m).", "Magnetism: antiferromagnetic, with no net moment. Spins are opposed in all of the U–U pairs at 4.29 Å and in none at 6.06 Å. The spins form alternating (111) layers, 2.5 Å apart. The moments within atomic spheres, whose radii are about 0.4 of each atom's shortest bond and so grow with it, are U ±2.12 μB.", "This is the lowest state found from five collinear starts. On the structure relaxed from parallel spins, rougher runs with fewer k-points give the states these energies in meV per U, by the share of U–U pairs that are opposed: this order (all at 4.28 Å), −105; 2/3 at 4.28 Å, −35; 1/3 at 4.28 Å, −2.8; parallel, 0. With each relaxed and with the full k-points, this state lies 116 meV per U below parallel spins. The list leaves out the state without moments, which lies at +176.", "The fillings of the 5f orbitals in these states weren't compared, so some of the difference between them may not be a coupling of the spins. A test from parallel spins can end in the filling that they have here, and so can't rule that out.", "Band gap (optB88-vdW): none, so it is a metal. The density of states at the Fermi level, averaged over about 0.1 eV, is 1.13 per eV per atom. Spin–orbit coupling, which is left out, splits the 5f bands of uranium, and DFT can miss strong correlation in them, so the real states at the Fermi level may be quite different."]}, "run_times": {"this_calculation": ["VASP, optB88-vdW single point, 8 runs: from 10 s (4 atoms, 500 k-points, light settings) to 5.8 min (8 atoms, 7×7×7 k-mesh, spin-polarised) on 16 vCPUs, summing to 10 min.", "The learned potential PET-OMat, finite-difference Hessian to precondition DFT's relaxation, 3 runs: from 7 s (8 atoms) to 13 s (4 atoms) on 4 vCPUs, summing to 28 s.", "VASP, optB88-vdW relaxation, 3 runs (spin-polarised, 3 steps): from 52 s (4 atoms, 256 k-points) to 2.1 min (4 atoms, 1,372 k-points) on 16 vCPUs, summing to 4.6 min.", "VASP, optB88-vdW single point with band energies (8 atoms, 7×7×7 k-mesh, bands at 47 k-points, spin-polarised): 2.2 min on 16 vCPUs (Intel Xeon).", "Together these used 4.6 vCPU-hours."]}}